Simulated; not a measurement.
{"formula": "Li4(OH)3Cl", "space_group": "P2_1/m", "property": "lattice thermal conductivity", "of": {"temperature_K": 600}, "method": {"name": "the phonons' Boltzmann equation with three-phonon, four-phonon and isotope scattering, and wave-like tunnelling between branches, on forces from r²SCAN", "program": "The DFT code, phono3py 4.13 and FourPhonon 1.3, with our own scripts for the force constants", "known_error": "In our tests near 300 K, some in PBEsol, crystals that were too anharmonic for this method or had imaginary modes came out at 0.3 to 4 times the measured value."}, "notes": ["The crystal is taken as perfectly ordered, and any mixing of its elements on one kind of site, as in a solid solution, would usually lower the conductivity, and greatly if their masses differ widely.", "An element's sites are numbered in the order in which the structure lists them.", "Wavevectors q are in the reciprocal axes of the conventional cell.", "The remaining notes are on the crystal's structure and ground state.", "The gap in r²SCAN is typically 20 to 30% too narrow, by our tests."], "caution": "Some of these results are doubtful; see the notes after them.", "structure": {"cell": {"a": 5.345, "b": 7.342, "c": 6.177, "beta": 93.39}, "sites": [["Li", "2e", 0.0696, 0.25, 0.419], ["Li", "2e", 0.3933, 0.25, 0.1693], ["Li", "4f", 0.3516, 0.5162, 0.6435], ["O", "2e", 0.751, 0.25, 0.2483], ["O", "4f", 0.2864, 0.0499, 0.3443], ["H", "2e", 0.8361, 0.25, 0.115], ["H", "4f", 0.187, 0.5384, 0.2625], ["Cl", "2e", 0.1733, 0.25, 0.8207]], "relaxed_in": "r²SCAN", "starting_structure": "a calculated one from the Materials Project"}, "values": {"conductivity_W_per_m_K": null}, "ground_state": {"method": "r²SCAN", "program": "dft", "energy_above_hull_meV_per_atom": 0, "magnetic_order": "none"}, "notes_on_the_results": {"notes": ["The conductivity isn't settled, since in displacements as large as thermal motion's at 600 K the cubic forces are 37.0% of the harmonic ones, and we trust force constants of the lattice at rest only up to 30%. The fitted force constants give no imaginary phonon.", "The calculation gives its phonons a mean width of 35.4% of their frequencies, counting none as over 100%, which is too wide for the method, whose limit is 8%. That width may be the method's error, since the crystal has stiff bonds, with phonons up to 3794 cm⁻¹, and where such bonds swing, as in a molecular ion, this method can overstate four-phonon scattering. Without four-phonon scattering, whose calculated rates are unsure once they are so high, the mean width would be 4.9%. The solution itself came to 2.18 W/(m K), as a mean over directions. That and the figures below may be far off, and count as no values. In our tests, crystals that were too anharmonic mostly came out at 0.4 to 0.9 times their measured conductivities, but CuI at 4 times. The force constants were fitted to the forces in 70 randomly displaced supercells, with Born charges found by perturbation theory with r²SCAN.", "By direction, the solution came to 2.17 W/(m K) along a, 2.21 along b and 2.15 along c, and its principal values are 1.98, 2.21 and 2.36. The lowest lies 42° from c.", "The heat capacity is 3.12 MJ/(m³ K). In displacements as large as classical thermal motion's, the cubic forces are 37% of the harmonic ones. The strongest bonds set that figure, which says little of a loosely held atom. Over all the modes, most of which carry little heat, the phonons' widths are on average 35.4% of their frequencies, and would be 4.9% without four-phonon scattering. Four-phonon collisions make 45% of the scattering of those that carry the heat.", "Half of the heat is carried by phonons below 56 cm⁻¹, and nine tenths below 148, in a spectrum that reaches 3794 and whose widest gap runs from 810 to 3760. Half is carried by free paths of over 5.3 nm, in modes that hold 0.64% of the heat capacity. Half is carried by phonons that are faster than 2.7 km/s, and half by those that live longer than 1.6 ps. These medians follow whichever modes still carry the heat, so more scattering can raise them.", "By frequency, in steps of 25 cm⁻¹ from zero, the shares of the heat are 8, 35, 26, 10, 6, 5, 2, 2 and 1%, with 5% above 225. By branch, counted from the lowest at each wavevector, the first 6 carry 20, 31, 26, 3, 3 and 1%, and the other 60 together 16%.", "These are the 8 modes with the largest shares of the heat on this mesh of 315 wavevectors, each with its number of equivalent wavevectors, its frequency, speed and lifetime, and their joint share: branch 3 at q = (0, 0, 1/7), ×2, 39 cm⁻¹, 5.1 km/s, 6.2 ps, 4.6%; branch 3 at q = (0, 1/5, 0), ×2, 46 cm⁻¹, 4.8 km/s, 3.7 ps, 2.9%; branch 3 at q = (0, 1/5, 1/7), ×4, 56 cm⁻¹, 4.4 km/s, 2.4 ps, 2.4%; branch 3 at q = (1/9, 0, 0), ×2, 41 cm⁻¹, 5.8 km/s, 3.0 ps, 2.4%; branch 2 at q = (1/9, 0, 0), ×2, 22 cm⁻¹, 3.2 km/s, 9.3 ps, 2.3%; branch 3 at q = (1/9, 1/5, 0), ×4, 61 cm⁻¹, 5.0 km/s, 1.6 ps, 2.2%; branch 2 at q = (1/9, 1/5, 0), ×4, 35 cm⁻¹, 2.9 km/s, 4.4 ps, 2.0%; branch 2 at q = (1/9, 0, −1/7), ×2, 31 cm⁻¹, 3.2 km/s, 8.3 ps, 2.0%. The modes nearest Γ also stand for the longer waves that the mesh misses, so their shares, and those of the lowest frequencies, depend on the mesh. The four-phonon rates are sampled at random, so the lifetime and share of a mode that is scattered mostly that way can be far off.", "It would be 36% higher without four-phonon scattering, the same with one isotope of each element, and the same by relaxation times, which treat every collision as resisting the flow. Tunnelling between modes gives 68% of it, or 1.5 W/(m K), which is left out of the shares of the heat above. Our own correction for the longest sound waves, which phono3py's mesh samples poorly, gives 5% of the conductivity. In grains of 100 nm, whose walls scatter every phonon, it is 2.12 W/(m K), or 97% as much. That includes 1.5 W/(m K) of tunnelling, which was calculated again with the walls' scattering added to the modes' widths. Of the heat in those grains, tunnelling aside, half is carried below 60 cm⁻¹ and nine tenths below 154, and the lowest three branches carry 75%. With tunnelling, the conductivity within such a grain is 2.11 W/(m K) along a, 2.15 along b and 2.08 along c. Tunnelling isn't calculated again for the mean values without four-phonon scattering and with one isotope of each element, but is held at 1.5 W/(m K).", "By the fitted force constants, the lowest optical mode at Γ is 98 cm⁻¹, with 39% of its kinetic energy on Cl, 35% on O (28% on O2) and 24% on Li; and the lowest mode of the waves that double the cell, at q = (0, 0, 1/2), is 38 cm⁻¹, moving the atoms mostly along b, with 39% of its kinetic energy on O (28% on O2 and 11% on O1), 37% on Cl and 22% on Li (12% on Li3). Under 40 cm⁻¹ the fit can be off by tens of cm⁻¹, and can hide a weak instability. A mode can be low because its atoms are heavy, so these shares needn't show which atom is held most loosely.", "At 600 K its phonons are strongly damped. Heat then also shifts their frequencies, which is left out, and can change the value by a third or more. The widths and the four-phonon share may be too high, and the conductivity too low, since the crystal has stiff bonds, with phonons up to 3794 cm⁻¹, and where such bonds swing, as in a molecular ion, this method can overstate four-phonon scattering. Hydrogen's zero-point motion is large, and its effect on the force constants is left out. In our test, r²SCAN gave LiH 1.5 times its measured conductivity, and NaH 3 times a pressed pellet's.", "A separate calculation of its harmonic spectrum, by frozen waves, found no imaginary mode at its own wavevectors."]}, "run_times": {"this_property": ["Drawing of randomly displaced supercells: 2 s on 4 vCPUs (AMD EPYC).", "r²SCAN single point, 70 runs: from 6 s (88 atoms, 4 k-points) to 12 s (110 atoms, 4 k-points) on 16 vCPUs (AMD EPYC), summing to 10 min.", "r²SCAN single point, 4 runs (66 atoms, 4 k-points): 11 to 12 s each on 4 vCPUs (AMD EPYC), summing to 46 s.", "r²SCAN DFPT permittivity and Born charges with their ground state (22 atoms, 45 k-points, further k-points of its own for the field's response): 8 s on 16 vCPUs (AMD EPYC).", "phono3py and FourPhonon, phonon Boltzmann transport with three-phonon scattering and randomly sampled four-phonon processes, after a fit of force constants to given forces (22 atoms, 315 three-phonon q-points): 8.4 min on 16 vCPUs (AMD EPYC).", "Together these used 5.0 vCPU-hours."]}}